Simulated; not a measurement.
{"defect": "a vacancy of Si", "place": "3.0 Å into the Si from interface 2, the lower (001) face of Si under Al₂O₃", "stack": "Al₂O₃ on Si(001)", "series": ["the Si vacancy in a stack of Al₂O₃ on Si(001), by its depth at interface 2, the lower (001) face of Si under Al₂O₃"], "model": "The clean cell has 255 atoms and is 10.9 × 10.9 Å in the plane. It repeats 17 Å of Si and 15 Å of amorphous Al₂O₃, with no vacuum. The cell is a periodic stack of 17 Å of Si(001), at its own r²SCAN lattice in the plane, and 15 Å of amorphous Al₂O₃, of about 3.2 g/cm³. The channel's two faces have 24 Si–O and 4 Si–H bonds, and 2 Si–Si between their own atoms. The film has just enough oxygen to close every shell. The learned potentials NEP89 and PET-MAD melted the film and cooled it over about 110 ps, with restraints that kept the faces' chosen bonds, the layers and a small dipole, and kept it from crystallising. It was chosen from several such quenches for a clean gap and a weak field in the channel, in r²SCAN. r²SCAN made and undid 12 defects in it, to let it settle, and relaxed its atoms and its period. A real interface has many local structures, and this is only one model. The disorder of so small a cell leaves a built-in field of about 0.7 V/nm in the film, in HSE06, which shifts its levels with depth.", "method": "Plane-wave PAW DFT in our DFT code, with waves that fade out about a cutoff of 510 eV and end at 561, the one k-point (¼, ¼, ¼) and 0.01 eV of Gaussian smearing. The meta-GGA r²SCAN and the screened hybrid HSE06 each relaxed all the atoms, at a fixed lattice. The learned potential PET-MAD, which knows no charge, relaxed 68 starts near this site and proposed 24 forms. Rough neutral single points, and then the relaxed states' orbitals, suggested which charges could be stable with the Fermi level between about -0.2 and 1.4 eV on HSE06's scale below. No charge past ±4 was tried, nor past ±2 in a cell that differs from the clean one only by an O atom or an added H. r²SCAN relaxed the likeliest forms, and some that were built by rule, with the charge +2, +1, 0, −1, −2, −3 or −4. In each charge that it held, it also relaxed any new form among the lowest two that another learned potential found from those forms and 32 or more distortions. That search had two rounds, whose starts and forms are counted together, repeats included. The second had more and other distortions, and handed up to twice as many forms to r²SCAN. In the end, in the model of the images, one Gaussian and its dipole were replaced, unless that gave a lower energy, by three Gaussian charges of either sign, at the defect's centre and 4 Å above and below it, which add up to its own and are fitted to the far atoms' potential. The forms were then ranked again. HSE06 relaxed the lowest of them and further starts, with the charge +2, +1, 0, −1, −2, −3 or −4. Each charge's lowest state was then solved again, in every functional, with a free spin and a search for lower electronic states. A charge counts only if it stays at the defect. Its periodic images are removed by this study's own solution of Komsa and Pasquarello's model, with a Gaussian charge and a fitted dipole between layers of calculated permittivity, lined up at the far atoms. As a check, HSE06 relaxed each state again in a cell of twice the area, without that search. A layer's band edges are calculated apart, in the same functional on a k-mesh, and lined up by the potential at its inner atoms. They are the bulk material's, and lack a thin layer's confinement, though a monolayer's are those of the lone sheet. A crystal's have r²SCAN's shift from spin–orbit coupling, which nothing else has, and a glass's lie in the tails of its bands. No energy has vibrations or temperature.", "known_errors": "Against 10 measured levels of dangling bonds at Si and SiC under SiO₂, HSE06 was 0.58 eV off on average (28% of the gap). That failed our check, as it did no better between like cases than predicting no change. On Si its +1/0 levels were on average 0.31 eV too low (28%), and its 0/−1 levels 0.13 eV too high (12%). On SiC those of a C adatom over a second-layer C, which may not be the measured centre, were 2.01 eV too high (62%). Against 46 measured levels of main-group defects in bulk crystals, placed in the middle of such stacks' channels, HSE06 gave a value for 43, and was 0.13 eV off on average (7% of the gap). That missed our marks, but beat predicting no change between like cases. Against 24 measured levels of transition metals placed likewise, HSE06 was 0.18 eV off on average (13% of the gap). That passed our check. Against 9 measured levels in insulators, which are less surely assigned, HSE06 gave a value for 7, and was 0.54 eV off on average (8% of the insulator's calculated gap), mostly too low. That missed our marks, but beat predicting no change between like cases. Against 36 measured valence offsets at insulators, HSE06 was 0.73 eV off on average (36% of their size), mostly too low. That missed our marks, but beat predicting no change between like cases. HSE06's isotropic hyperfine couplings were a median of 22% from 9 measured ones. That missed our marks, but beat predicting no change between like cases. This stack's HSE06 barrier for holes from Si into amorphous Al₂O₃, as a mean over its interfaces, is 0.44 eV (14%) under the median of 4 laboratories' measurements, which span 0.8 eV. This stack's HSE06 barrier for electrons from the valence edge of Si into amorphous Al₂O₃, as a mean over its interfaces, is 0.74 eV (22%) under the median of 2 laboratories' measurements. A 4×4 k-mesh moved r²SCAN's formation energies of seven defects by up to 0.03 eV (about 1%) in a stack on Si that is 12 Å wide, and a Si vacancy's by 0.18 eV (about 5%) in one of 11 Å. The search for forms had one round unless the method says two, and it can miss a lower one, above all in a glass. After one round, a harder search put some charge over 0.1 eV lower in r²SCAN in 18 of 70 random defects, by 0.55 eV on average (19% of those formation energies) and up to 1.3. After two, a third round did so in 8 of 50 others, by 0.47 eV on average (23% of those formation energies) and up to 1.0. A state with fewer than two unpaired electrons had our DFT code's light search for lower electronic states, and its standard one lowered none of 180 such states. In 139 defects, VASP's r²SCAN levels on the same structures differed by 0.02 eV on average (0.8% of the first layer's HSE06 gap).", "notes": ["In r²SCAN charge +1 lies 0.33 eV lower, by its relaxation alone, once the defect has moved to a site nearby, which isn't counted here.", "In r²SCAN charge −1 lies 0.16 eV lower, by its relaxation alone, once the defect has moved to a site nearby, which isn't counted here.", "In charge −1 and −2 the atoms ended in different forms in HSE06 and r²SCAN, so part of their difference is one of structure.", "In HSE06's charge −2 and −4 the stack has rebonded well beyond the defect, and an atom over 5 Å away has moved by over 1 Å. Its energy and levels include that rearrangement.", "HSE06's charge 0 has opposed spins, and is a broken-symmetry state.", "At a level outside the gap of Si, one of the two charges would in time give its carrier to those bands. It stays at the defect here, since this thin cell's gap is wider or its own atoms hold it.", "In r²SCAN charge −2 has another spin than in HSE06."], "conventions": "Edges, levels and orbitals count from each functional's own valence edge of Si, where that layer comes nearest to the defect. A formation energy has the Fermi level there, and exchanges atoms with Si. A solid element has its r²SCAN structure, a dense k-mesh, and no spin unless it's Cr, Mn, Fe, Co or Ni. Atoms keep their numbers in the clean stack. The near atoms' places count from the defect's centre, with z across the layers. Each is at its periodic image nearest that, so a bond may cross the cell's edge. An IAO charge is an atom's charge in our DFT code's intrinsic atomic orbitals. A distortion includes any shift of whole layers against each other, which so small a cell can exaggerate.", "the_site_in_the_clean_stack_in_HSE06": {"atoms": [{"atom": "Si24", "bonds_angstrom": ["Si 2.351", "Si 2.366", "Si 2.370", "Si 2.379"], "bond_angles_degrees": [107.0, 108.5, 109.1, 109.2, 109.8, 113.0], "iao_charge": 0.01}], "distances_between_its_neighbours_angstrom": [3.79, 3.85, 3.86, 3.87, 3.87, 3.94]}, "band_edges_eV": {"HSE06": {"Si": {"valence": 0.0, "conduction": 1.13}, "amorphous Al₂O₃": {"valence": -3.42, "conduction": 2.02}}, "HISS": {"Si": {"valence": 0.0, "conduction": 1.41}, "amorphous Al₂O₃": {"valence": -3.87, "conduction": 2.64}}, "TASK": {"Si": {"valence": 0.0, "conduction": 1.0}, "amorphous Al₂O₃": {"valence": -3.1, "conduction": 3.02}}, "r²SCAN": {"Si": {"valence": 0.0, "conduction": 0.76}, "amorphous Al₂O₃": {"valence": -2.83, "conduction": 1.55}}, "G₀W₀ from HSE06, in the bulk crystal, on HSE06's scale, with no like correction to the defect's levels": {"known_error": "G₀W₀'s edges aren't shown to be better than the hybrids'. It has no vertex terms or vibrations, its gap of Si is 1.41 eV, or 26% over the 1.12 measured at room temperature, and a start from r²SCAN made seven crystals' gaps 6 to 15% narrower.", "Si": {"valence": -0.55, "conduction": 0.86}}}, "lowest held charges as the Fermi level rises through the gap of Si": {"HSE06": ["+1", "0", "−1", "−2"], "HISS": ["+1", "0", "−1", "−2"], "TASK": ["0", "−1", "−2"], "r²SCAN": ["0", "−1", "−2"]}, "charge_transition_levels": [{"charges": "+2/+1", "eV": {"HSE06": -0.25, "HISS": -0.16, "TASK": -0.55}, "against Si": {"under the valence edge": ["HSE06", "HISS", "TASK"]}, "in_HSE06": {"both_charges_can_be_the_lowest": true, "that without the shift of the whole Si against the rest": 2.8, "note": "The two charges differ in their bonds, so the distortion and any relaxation energy include that rebonding, which may have a barrier.", "from the edges of Si, eV": {"over_valence": -0.25, "under_conduction": 1.38}, "from the edges of amorphous Al₂O₃, eV": {"over_valence": 3.17, "under_conduction": 2.27}, "at the fixed atoms of charge +2": {"relaxation_energy_eV": 0.2}, "eV in a cell of twice the area": -0.19}}, {"charges": "+1/0", "eV": {"HSE06": 0.02, "HISS": 0.15, "TASK": -0.32, "r²SCAN": -0.19}, "against Si": {"in the gap": ["HSE06", "HISS"], "under the valence edge": ["TASK", "r²SCAN"]}, "in_HSE06": {"both_charges_can_be_the_lowest": true, "from the edges of Si, eV": {"over_valence": 0.02, "under_conduction": 1.1}, "from the edges of amorphous Al₂O₃, eV": {"over_valence": 3.44, "under_conduction": 2.0}, "at the fixed atoms of charge +1": {"relaxation_energy_eV": 0.48}, "at the fixed atoms of charge 0": {"relaxation_energy_eV": 0.16}, "eV in a cell of twice the area": -0.06}}, {"charges": "0/−1", "eV": {"HSE06": 0.73, "HISS": 1.07, "TASK": 0.58, "r²SCAN": 0.5}, "against Si": {"in the gap": ["HSE06", "HISS", "TASK", "r²SCAN"]}, "in_HSE06": {"both_charges_can_be_the_lowest": true, "mass_weighted_distortion_angstrom_root_u": 2.4, "from the edges of Si, eV": {"over_valence": 0.73, "under_conduction": 0.4}, "from the edges of amorphous Al₂O₃, eV": {"over_valence": 4.14, "under_conduction": 1.29}, "at the fixed atoms of charge 0": {"relaxation_energy_eV": 0.26}, "at the fixed atoms of charge −1": {"relaxation_energy_eV": 0.25}, "eV in a cell of twice the area": 0.73}}, {"charges": "−1/−2", "eV": {"HSE06": 1.0, "HISS": 1.29, "TASK": 0.79, "r²SCAN": 0.71}, "against Si": {"in the gap": ["HSE06", "HISS", "TASK", "r²SCAN"]}, "in_HSE06": {"both_charges_can_be_the_lowest": true, "mass_weighted_distortion_angstrom_root_u": 12.6, "note": "The two charges differ in their bonds, so the distortion and any relaxation energy include that rebonding, which may have a barrier.", "from the edges of Si, eV": {"over_valence": 1.0, "under_conduction": 0.13}, "from the edges of amorphous Al₂O₃, eV": {"over_valence": 4.41, "under_conduction": 1.02}, "at the fixed atoms of charge −1": {"relaxation_energy_eV": 0.51}, "at the fixed atoms of charge −2": {"relaxation_energy_eV": 0.3}, "eV in a cell of twice the area": 1.02}}, {"charges": "−2/−3", "eV": {"HSE06": 1.41, "HISS": 1.62, "TASK": 1.35, "r²SCAN": 1.16}, "against Si": {"over the conduction edge": ["HSE06", "HISS", "TASK", "r²SCAN"]}, "in_HSE06": {"both_charges_can_be_the_lowest": true, "note": "The two charges differ in their bonds, so the distortion and any relaxation energy include that rebonding, which may have a barrier.", "from the edges of Si, eV": {"over_valence": 1.41, "under_conduction": -0.29}, "from the edges of amorphous Al₂O₃, eV": {"over_valence": 4.83, "under_conduction": 0.61}, "at the fixed atoms of charge −3": {"relaxation_energy_eV": 0.18}, "eV in a cell of twice the area": 1.48}}, {"charges": "−3/−4", "eV": {"HSE06": 1.76, "HISS": 2.15}, "against Si": {"over the conduction edge": ["HSE06", "HISS"]}, "in_HSE06": {"both_charges_can_be_the_lowest": true, "mass_weighted_distortion_angstrom_root_u": 5.3, "note": "The two charges differ in their bonds, so the distortion and any relaxation energy include that rebonding, which may have a barrier.", "note_on_the_distortion": "Its largest move is O203's, about 6 Å from the defect, and may be a rearrangement of the stack's own. The atoms within 5 Å of the defect give 2.4 Å√u.", "from the edges of Si, eV": {"over_valence": 1.76, "under_conduction": -0.64}, "from the edges of amorphous Al₂O₃, eV": {"over_valence": 5.18, "under_conduction": 0.26}, "at the fixed atoms of charge −4": {"relaxation_energy_eV": 0.09}, "eV in a cell of twice the area": 1.63}}], "U = E(q+1) + E(q−1) − 2E(q), in eV, by q": {"+1": {"HSE06": 0.27, "HISS": 0.31, "TASK": 0.23}, "0": {"HSE06": 0.7, "HISS": 0.92, "TASK": 0.91, "r²SCAN": 0.7}, "−1": {"HSE06": 0.27, "HISS": 0.22, "TASK": 0.2, "r²SCAN": 0.21}, "−2": {"HSE06": 0.42, "HISS": 0.33, "TASK": 0.56, "r²SCAN": 0.45}, "−3": {"HSE06": 0.35, "HISS": 0.53}}, "charge_states": [{"charge": "+2", "formation_energy_eV": {"HSE06": 4.53, "HISS": 4.65}, "in_HSE06": {"net_spin_moment_mu_B": 0, "atoms": [{"atom": "Si14", "bonds_angstrom": {"Si17": 2.414, "Si6": 2.453, "Si3": 2.529}, "bond_angles_degrees": [92.5, 96.9, 102.2], "iao_charge": -0.23, "iao_charge_in_the_clean_stack": -0.18}, {"atom": "Si29", "bonds_angstrom": {"Si38": 2.384, "Si21": 2.398, "Si39": 2.511}, "bond_angles_degrees": [97.0, 100.0, 111.2], "iao_charge": -0.01, "iao_charge_in_the_clean_stack": 0.0}, {"atom": "Si15", "bonds_angstrom": {"Si8": 2.274, "Si23": 2.3, "Si7": 2.409}, "bond_angles_degrees": [111.7, 112.8, 124.6], "iao_charge": 0.12, "iao_charge_in_the_clean_stack": -0.1}, {"atom": "Si32", "bonds_angstrom": {"Si40": 2.302, "Si19": 2.322, "Si35": 2.326}, "bond_angles_degrees": [114.8, 117.7, 118.4], "iao_charge": 0.19, "iao_charge_in_the_clean_stack": 0.0}, {"atom": "O117", "bonds_angstrom": {"Si1": 1.645, "Si6": 1.667}, "bond_angles_degrees": [145.0], "iao_charge": -0.87, "iao_charge_in_the_clean_stack": -0.84}, {"atom": "Al182", "bonds_angstrom": {"O142": 1.762, "O147": 1.769, "O119": 1.842, "O207": 1.87}, "bond_angles_degrees": [87.7, 98.5, 105.1, 106.9, 108.7, 141.1], "iao_charge": 1.37, "iao_charge_in_the_clean_stack": 1.35}], "distances_across_the_defect_angstrom": {"Si14–Si29": 2.76, "Si14–Si32": 4.01, "Si29–Si32": 4.07, "Si14–Si15": 4.26, "Si29–Si15": 4.29, "Si15–Si32": 4.73}, "broken_bonds_angstrom": {"O117–Al182": 2.58}, "largest_move_of_a_host_atom_angstrom": {"within 5 Å": 0.66, "beyond": 0.4}, "localised_orbitals": [{"eV": -0.04, "spin": "both", "filling": 0.0, "share_on_the_near_atoms": 0.62, "largest_shares": {"Si32": 0.34}}, {"eV": 0.32, "spin": "both", "filling": 0.0, "share_on_the_near_atoms": 0.62, "largest_shares": {"Si15": 0.36}}, {"eV": 0.82, "spin": "both", "filling": 0.0, "share_on_the_near_atoms": 0.65, "largest_shares": {"Si14": 0.18, "Si29": 0.18, "Si39": 0.09, "Si42": 0.04}}], "included_correction_for_periodic_images_eV": 0.14, "near_atoms_angstrom": {"Si14": [0.88, -1.39, -0.85], "Si29": [-1.06, -1.44, 1.11], "Si32": [1.57, 1.61, 1.72], "Si15": [-1.82, 1.82, -1.57], "Si3": [2.57, -0.3, -2.38], "Si39": [-2.53, -0.08, 2.64], "Si17": [2.58, -2.71, 0.26], "Si21": [-2.73, -2.73, -0.02], "Si23": [-2.71, 2.73, 0.34], "Si6": [-0.03, -2.98, -2.48], "Si19": [2.69, 2.79, 0.07], "Si38": [0.01, -2.72, 2.81], "Si35": [2.75, -0.02, 2.91], "Si40": [-0.03, 2.72, 2.94], "O121": [1.78, 0.0, -3.73], "Si8": [-0.37, 3.24, -2.59], "Si7": [-3.37, 0.39, -2.73], "O117": [1.37, -3.8, -2.88], "Si1": [2.39, -5.01, -2.44], "O142": [1.63, -2.43, -5.37], "Al182": [2.72, -3.78, -5.08], "O119": [2.89, -5.28, -4.03], "O147": [4.34, -3.12, -5.3], "O207": [2.4, -4.32, -6.84]}}, "change of HSE06's formation energy in a cell of twice the area, eV": -0.02}, {"charge": "+1", "formation_energy_eV": {"HSE06": 4.28, "HISS": 4.49, "r²SCAN": 4.34}, "in_HSE06": {"net_spin_moment_mu_B": 1, "atoms": [{"atom": "Si14", "bonds_angstrom": {"Si17": 2.413, "Si6": 2.441, "Si3": 2.507}, "bond_angles_degrees": [93.2, 97.3, 102.3], "iao_charge": -0.2, "iao_charge_in_the_clean_stack": -0.18}, {"atom": "Si29", "bonds_angstrom": {"Si38": 2.391, "Si21": 2.399, "Si39": 2.53}, "bond_angles_degrees": [96.0, 100.5, 110.7], "iao_charge": 0.0, "iao_charge_in_the_clean_stack": 0.0}, {"atom": "Si15", "bonds_angstrom": {"Si8": 2.276, "Si23": 2.304, "Si7": 2.409}, "bond_angles_degrees": [111.0, 112.4, 124.2], "iao_charge": 0.11, "iao_charge_in_the_clean_stack": -0.1}, {"atom": "Si32", "bonds_angstrom": {"Si40": 2.325, "Si19": 2.336, "Si35": 2.348}, "bond_angles_degrees": [108.6, 111.8, 112.1], "iao_charge": -0.05, "iao_charge_in_the_clean_stack": 0.0}], "distances_across_the_defect_angstrom": {"Si14–Si29": 2.76, "Si14–Si32": 3.77, "Si29–Si32": 3.8, "Si29–Si15": 4.22, "Si14–Si15": 4.23, "Si15–Si32": 4.44}, "largest_move_of_a_host_atom_angstrom": {"within 5 Å": 0.58, "beyond": 0.32}, "hirshfeld_spins": {"Si32": 0.48}, "hyperfine_couplings_MHz": [{"atom": "Si32", "isotope": "Si-29", "isotropic": -263.8, "principal_values": [-384.8, -203.5, -203.2]}, {"atom": "Si29", "isotope": "Si-29", "isotropic": -50.9, "principal_values": [-54.8, -50.1, -47.9]}, {"atom": "Si27", "isotope": "Si-29", "isotropic": -41.3, "principal_values": [-50.0, -37.5, -36.4]}, {"atom": "Si48", "isotope": "Si-29", "isotropic": -30.4, "principal_values": [-39.9, -26.2, -25.1]}], "localised_orbitals": [{"eV": -0.44, "spin": "up", "filling": 1.0, "share_on_the_near_atoms": 0.47, "largest_shares": {"Si32": 0.22, "Si14": 0.04, "Si40": 0.04, "Si48": 0.04}}, {"eV": 0.45, "spin": "down", "filling": 0.0, "share_on_the_near_atoms": 0.67, "largest_shares": {"Si15": 0.33, "Si32": 0.07}}, {"eV": 0.5, "spin": "up", "filling": 0.0, "share_on_the_near_atoms": 0.66, "largest_shares": {"Si15": 0.4}}, {"eV": 0.77, "spin": "down", "filling": 0.0, "share_on_the_near_atoms": 0.64, "largest_shares": {"Si32": 0.31, "Si15": 0.08}}], "included_correction_for_periodic_images_eV": 0.05, "near_atoms_angstrom": {"Si14": [0.93, -1.42, -0.89], "Si29": [-1.02, -1.45, 1.07], "Si32": [1.42, 1.42, 1.52], "Si15": [-1.76, 1.78, -1.56], "Si3": [2.6, -0.3, -2.39], "Si39": [-2.48, -0.08, 2.61], "Si17": [2.61, -2.72, 0.24], "Si23": [-2.68, 2.72, 0.33], "Si21": [-2.68, -2.77, -0.06], "Si19": [2.71, 2.75, 0.09], "Si38": [0.05, -2.72, 2.79], "Si6": [0.06, -3.01, -2.53], "Si35": [2.75, 0.02, 2.85], "Si40": [0.07, 2.71, 2.91], "O121": [1.8, 0.01, -3.74], "Si8": [-0.34, 3.22, -2.59], "Si7": [-3.31, 0.35, -2.72]}}, "change of HSE06's formation energy in a cell of twice the area, eV": 0.04, "higher_forms_without_the_electronic_search": {"r²SCAN": [{"eV_higher": 0.89, "net_spin_moment_mu_B": 1, "new_bonds_angstrom": {"Si14–Si15": 2.6, "Si14–O121": 1.92}, "broken_bonds_angstrom": {"Si14–Si17": 3.96}}]}}, {"charge": "0", "formation_energy_eV": {"HSE06": 4.3, "HISS": 4.64, "r²SCAN": 4.15}, "in_HSE06": {"net_spin_moment_mu_B": 0, "atoms": [{"atom": "Si14", "bonds_angstrom": {"Si17": 2.409, "Si6": 2.443, "Si3": 2.507}, "bond_angles_degrees": [93.4, 97.3, 101.6], "iao_charge": -0.17, "iao_charge_in_the_clean_stack": -0.18}, {"atom": "Si29", "bonds_angstrom": {"Si38": 2.39, "Si21": 2.398, "Si39": 2.532}, "bond_angles_degrees": [96.1, 99.8, 110.3], "iao_charge": 0.01, "iao_charge_in_the_clean_stack": 0.0}, {"atom": "Si15", "bonds_angstrom": {"Si8": 2.322, "Si23": 2.357, "Si7": 2.385}, "bond_angles_degrees": [98.4, 103.4, 113.1], "iao_charge": -0.13, "iao_charge_in_the_clean_stack": -0.1}, {"atom": "Si32", "bonds_angstrom": {"Si40": 2.327, "Si19": 2.341, "Si35": 2.351}, "bond_angles_degrees": [108.4, 111.9, 113.0], "iao_charge": -0.04, "iao_charge_in_the_clean_stack": 0.0}], "distances_across_the_defect_angstrom": {"Si14–Si29": 2.73, "Si14–Si15": 3.73, "Si14–Si32": 3.74, "Si29–Si15": 3.8, "Si29–Si32": 3.8, "Si15–Si32": 4.1}, "largest_move_of_a_host_atom_angstrom": {"within 5 Å": 0.54, "beyond": 0.29}, "hirshfeld_spins": {"Si15": -0.5, "Si32": 0.47}, "localised_orbitals": [{"eV": -0.14, "spin": "down", "filling": 1.0, "share_on_the_near_atoms": 0.43, "largest_shares": {"Si15": 0.2, "Si29": 0.04, "Si14": 0.04, "Si12": 0.03}}, {"eV": -0.12, "spin": "up", "filling": 1.0, "share_on_the_near_atoms": 0.51, "largest_shares": {"Si32": 0.24, "Si14": 0.04, "Si40": 0.04}}, {"eV": 1.05, "spin": "down", "filling": 0.0, "share_on_the_near_atoms": 0.65, "largest_shares": {"Si32": 0.36}}, {"eV": 1.14, "spin": "up", "filling": 0.0, "share_on_the_near_atoms": 0.7, "largest_shares": {"Si15": 0.33, "Si29": 0.08}}, {"eV": 1.37, "spin": "down", "filling": 0.0, "share_on_the_near_atoms": 0.58, "largest_shares": {"Si29": 0.17, "Si14": 0.15, "Si39": 0.1, "Si42": 0.05}}], "included_correction_for_periodic_images_eV": 0.0, "near_atoms_angstrom": {"Si14": [0.94, -1.41, -0.88], "Si29": [-0.99, -1.45, 1.05], "Si15": [-1.45, 1.41, -1.41], "Si32": [1.45, 1.43, 1.49], "Si3": [2.62, -0.29, -2.38], "Si39": [-2.46, -0.07, 2.59], "Si23": [-2.62, 2.66, 0.2], "Si17": [2.62, -2.73, 0.24], "Si21": [-2.66, -2.76, -0.06], "Si19": [2.72, 2.77, 0.05], "Si38": [0.05, -2.73, 2.78], "Si6": [0.08, -3.0, -2.52], "Si40": [0.09, 2.71, 2.88], "Si35": [2.76, 0.02, 2.84], "Si8": [-0.45, 3.17, -2.55], "O121": [1.82, 0.02, -3.73], "Si7": [-3.18, 0.35, -2.66]}}, "change of HSE06's formation energy in a cell of twice the area, eV": -0.04, "higher_forms_without_the_electronic_search": {"r²SCAN": [{"eV_higher": 0.19, "net_spin_moment_mu_B": 0}, {"eV_higher": 0.3, "net_spin_moment_mu_B": 0, "new_bonds_angstrom": {"O116–Al253": 1.94}, "broken_bonds_angstrom": {"Al132–O186": 2.35, "O152–Al253": 2.84}}, {"eV_higher": 0.34, "net_spin_moment_mu_B": 0}, {"eV_higher": 0.48, "net_spin_moment_mu_B": 0}]}}, {"charge": "−1", "formation_energy_eV": {"HSE06": 5.03, "HISS": 5.7, "r²SCAN": 4.65}, "in_HSE06": {"net_spin_moment_mu_B": 1, "atoms": [{"atom": "Si14", "bonds_angstrom": {"Si17": 2.419, "Si6": 2.439, "Si3": 2.502}, "bond_angles_degrees": [92.6, 97.4, 101.2], "iao_charge": -0.12, "iao_charge_in_the_clean_stack": -0.18}, {"atom": "Si29", "bonds_angstrom": {"Si38": 2.399, "Si21": 2.406, "Si39": 2.543}, "bond_angles_degrees": [95.0, 99.3, 109.3], "iao_charge": 0.03, "iao_charge_in_the_clean_stack": 0.0}, {"atom": "Si15", "bonds_angstrom": {"Si8": 2.328, "Si23": 2.361, "Si7": 2.385}, "bond_angles_degrees": [97.2, 102.8, 112.1], "iao_charge": -0.13, "iao_charge_in_the_clean_stack": -0.1}, {"atom": "Si32", "bonds_angstrom": {"Si40": 2.353, "Si19": 2.363, "Si35": 2.378}, "bond_angles_degrees": [100.1, 102.8, 103.6], "iao_charge": -0.28, "iao_charge_in_the_clean_stack": 0.0}], "distances_across_the_defect_angstrom": {"Si14–Si29": 2.67, "Si14–Si32": 3.44, "Si29–Si32": 3.49, "Si14–Si15": 3.67, "Si29–Si15": 3.71, "Si15–Si32": 3.79}, "largest_move_of_a_host_atom_angstrom": {"within 5 Å": 0.57, "beyond": 0.29}, "hirshfeld_spins": {"Si15": 0.49}, "hyperfine_couplings_MHz": [{"atom": "Si15", "isotope": "Si-29", "isotropic": -350.3, "principal_values": [-471.6, -291.0, -288.3]}, {"atom": "Si32", "isotope": "Si-29", "isotropic": -68.1, "principal_values": [-74.3, -65.5, -64.3]}, {"atom": "Si7", "isotope": "Si-29", "isotropic": -60.4, "principal_values": [-69.2, -57.0, -55.0]}, {"atom": "Si29", "isotope": "Si-29", "isotropic": -19.8, "principal_values": [-24.3, -18.5, -16.6]}], "localised_orbitals": [{"eV": 0.2, "spin": "up", "filling": 1.0, "share_on_the_near_atoms": 0.57, "largest_shares": {"Si15": 0.25, "Si14": 0.05, "Si29": 0.04, "Si12": 0.04}}, {"eV": 0.53, "spin": "up", "filling": 1.0, "share_on_the_near_atoms": 0.65, "largest_shares": {"Si32": 0.31, "Si40": 0.05, "Si35": 0.05}}, {"eV": 0.54, "spin": "down", "filling": 1.0, "share_on_the_near_atoms": 0.65, "largest_shares": {"Si32": 0.29, "Si14": 0.05, "Si40": 0.05}}, {"eV": 1.48, "spin": "down", "filling": 0.0, "share_on_the_near_atoms": 0.69, "largest_shares": {"Si15": 0.33, "Si29": 0.06}}, {"eV": 1.71, "spin": "up", "filling": 0.0, "share_on_the_near_atoms": 0.54, "largest_shares": {"Si29": 0.15, "Si14": 0.13, "Si39": 0.09, "Si42": 0.05}}, {"eV": 1.75, "spin": "down", "filling": 0.0, "share_on_the_near_atoms": 0.56, "largest_shares": {"Si29": 0.13, "Si14": 0.12, "Si39": 0.09, "Si15": 0.06}}], "included_correction_for_periodic_images_eV": 0.04, "near_atoms_angstrom": {"Si14": [0.92, -1.4, -0.88], "Si29": [-0.97, -1.43, 1.01], "Si32": [1.25, 1.24, 1.3], "Si15": [-1.43, 1.37, -1.38], "Si3": [2.6, -0.29, -2.36], "Si39": [-2.44, -0.06, 2.56], "Si23": [-2.61, 2.66, 0.21], "Si17": [2.61, -2.71, 0.25], "Si19": [2.68, 2.71, 0.12], "Si21": [-2.67, -2.77, -0.05], "Si38": [0.06, -2.7, 2.76], "Si35": [2.72, 0.1, 2.78], "Si40": [0.16, 2.67, 2.82], "Si6": [0.08, -3.01, -2.51], "Si8": [-0.45, 3.15, -2.52], "Si7": [-3.17, 0.35, -2.64], "O121": [1.82, 0.03, -3.73]}}, "change of HSE06's formation energy in a cell of twice the area, eV": -0.04, "higher_forms_without_the_electronic_search": {"HSE06": [{"eV_higher": 0.1, "net_spin_moment_mu_B": 1, "new_bonds_angstrom": {"O116–Al253": 1.89}, "broken_bonds_angstrom": {"Al132–O186": 2.36, "O152–Al253": 2.93, "O227–Al253": 3.21}}, {"eV_higher": 0.16, "net_spin_moment_mu_B": 1, "new_bonds_angstrom": {"O116–Al253": 1.92}, "broken_bonds_angstrom": {"O152–Al253": 2.91, "O227–Al253": 3.23}}], "r²SCAN": [{"eV_higher": 0.04, "net_spin_moment_mu_B": 1, "new_bonds_angstrom": {"O116–Al253": 1.89}, "broken_bonds_angstrom": {"Al132–O186": 2.44, "O152–Al253": 2.91}}, {"eV_higher": 0.11, "net_spin_moment_mu_B": 1}, {"eV_higher": 0.16, "net_spin_moment_mu_B": 1}]}}, {"charge": "−2", "formation_energy_eV": {"HSE06": 6.03, "HISS": 6.99, "r²SCAN": 5.36}, "in_HSE06": {"net_spin_moment_mu_B": 0, "atoms": [{"atom": "Si14", "bonds_angstrom": {"Si3": 2.315, "Si17": 2.353, "Si6": 2.372}, "bond_angles_degrees": [99.5, 100.7, 107.3], "iao_charge": -0.42, "iao_charge_in_the_clean_stack": -0.18}, {"atom": "Si29", "bonds_angstrom": {"Si39": 2.421, "Si21": 2.436, "Si38": 2.528}, "bond_angles_degrees": [94.8, 98.1, 108.3], "iao_charge": 0.04, "iao_charge_in_the_clean_stack": 0.0}, {"atom": "Si15", "bonds_angstrom": {"Si23": 2.375, "Si7": 2.455, "Si8": 2.463}, "bond_angles_degrees": [87.7, 96.4, 100.4], "iao_charge": -0.01, "iao_charge_in_the_clean_stack": -0.1}, {"atom": "Si32", "bonds_angstrom": {"Si40": 2.365, "Si35": 2.373, "Si19": 2.374}, "bond_angles_degrees": [99.8, 100.7, 105.3], "iao_charge": -0.27, "iao_charge_in_the_clean_stack": 0.0}, {"atom": "Al132", "bonds_angstrom": {"O236": 1.832, "O164": 1.852, "O178": 1.904, "O198": 1.905, "O201": 1.967}, "iao_charge": 1.3, "iao_charge_in_the_clean_stack": 1.29}, {"atom": "O186", "bonds_angstrom": {"Al212": 1.761, "Al174": 1.783, "Al168": 2.171}, "bond_angles_degrees": [87.1, 110.6, 162.2], "iao_charge": -0.9, "iao_charge_in_the_clean_stack": -0.9}, {"atom": "O152", "bonds_angstrom": {"Al145": 1.749, "Al172": 1.84, "Al162": 1.843}, "bond_angles_degrees": [94.6, 110.4, 142.6], "iao_charge": -0.91, "iao_charge_in_the_clean_stack": -0.87}, {"atom": "Al253", "bonds_angstrom": {"O247": 1.756, "O165": 1.816, "O147": 1.834, "O116": 1.872}, "bond_angles_degrees": [89.6, 101.1, 114.3, 116.4, 118.2, 118.2], "iao_charge": 1.38, "iao_charge_in_the_clean_stack": 1.37}], "distances_across_the_defect_angstrom": {"Si29–Si15": 2.67, "Si15–Si32": 3.35, "Si29–Si32": 3.42, "Si14–Si29": 3.5, "Si14–Si15": 3.6, "Si14–Si32": 3.72}, "new_bonds_angstrom": {"O116–Al253": 1.87}, "broken_bonds_angstrom": {"Al132–O186": 2.37, "O152–Al253": 2.97, "O227–Al253": 3.24}, "largest_move_of_a_host_atom_angstrom": {"within 5 Å": 0.6, "beyond": 1.01}, "localised_orbitals": [{"eV": 0.53, "spin": "both", "filling": 1.0, "share_on_the_near_atoms": 0.68, "largest_shares": {"Si14": 0.24, "Si29": 0.07, "Si32": 0.06, "Si15": 0.05}}, {"eV": 0.73, "spin": "both", "filling": 1.0, "share_on_the_near_atoms": 0.68, "largest_shares": {"Si32": 0.25, "Si14": 0.13, "Si40": 0.05}}, {"eV": 1.72, "spin": "both", "filling": 0.0, "share_on_the_near_atoms": 0.51, "largest_shares": {"Si15": 0.13, "Si29": 0.13, "Si38": 0.08, "Si45": 0.05}}], "included_correction_for_periodic_images_eV": 0.25, "near_atoms_angstrom": {"Si15": [-1.41, 1.01, -0.83], "Si29": [-1.36, -0.96, 0.97], "Si32": [1.18, 1.31, 1.27], "Si14": [1.26, -1.36, -1.31], "Si38": [-0.03, -2.41, 2.55], "Si8": [-0.46, 2.84, -2.18], "Si17": [2.67, -2.66, 0.05], "Si23": [-2.68, 2.65, 0.32], "Si19": [2.71, 2.68, 0.09], "Si35": [2.66, 0.16, 2.73], "Si21": [-2.67, -2.73, -0.08], "Si39": [-2.71, 0.05, 2.7], "Si3": [2.86, -0.32, -2.63], "Si40": [0.12, 2.75, 2.82], "Si7": [-3.05, 0.26, -2.5], "Si6": [0.25, -3.05, -2.64], "O121": [2.04, 0.15, -3.93], "O116": [4.25, -1.25, -3.47], "Al253": [4.39, -1.42, -5.33], "O247": [3.16, -0.6, -6.29], "O147": [4.29, -3.24, -5.16], "O165": [-4.98, -0.71, -6.03], "Al172": [-3.53, -3.09, -7.32], "Al145": [5.38, -4.34, -6.12], "O152": [-5.36, -3.19, -7.43], "Al162": [4.97, -2.85, -9.15], "O198": [3.67, -3.96, -9.7], "O236": [1.84, -2.81, -11.59], "O201": [2.44, 4.87, -10.8], "Al132": [2.98, -4.24, -11.45], "Al212": [4.84, -1.28, -12.03], "Al168": [2.27, -1.56, -12.91], "O178": [4.71, -4.97, -11.76], "O186": [4.12, -2.69, -12.81], "O164": [2.33, -5.04, -12.99], "Al174": [5.35, -3.96, -13.03]}}, "change of HSE06's formation energy in a cell of twice the area, eV": -0.02, "higher_forms_without_the_electronic_search": {"HSE06": [{"eV_higher": 0.07, "net_spin_moment_mu_B": 2, "new_bonds_angstrom": {"O116–Al253": 1.88}, "broken_bonds_angstrom": {"Al132–O186": 2.35, "O152–Al253": 2.96, "O227–Al253": 3.28}}], "r²SCAN": [{"eV_higher": 0.05, "net_spin_moment_mu_B": 0, "new_bonds_angstrom": {"O116–Al253": 1.87}, "broken_bonds_angstrom": {"Al132–O186": 2.42, "O152–Al253": 2.95}}, {"eV_higher": 0.11, "net_spin_moment_mu_B": 0, "new_bonds_angstrom": {"O116–Al253": 1.89}, "broken_bonds_angstrom": {"O152–Al253": 2.95}}, {"eV_higher": 0.27, "net_spin_moment_mu_B": 0, "new_bonds_angstrom": {"Si14–Si29": 2.56}, "broken_bonds_angstrom": {"Si21–Si29": 2.72, "Si29–Si38": 2.69, "Si29–Si39": 2.74}}]}}, {"charge": "−3", "formation_energy_eV": {"HSE06": 7.44, "HISS": 8.61, "r²SCAN": 6.52}, "in_HSE06": {"net_spin_moment_mu_B": 1, "atoms": [{"atom": "Si14", "bonds_angstrom": {"Si3": 2.323, "Si17": 2.371, "Si6": 2.381}, "bond_angles_degrees": [99.6, 99.9, 106.7], "iao_charge": -0.33, "iao_charge_in_the_clean_stack": -0.18}, {"atom": "Si29", "bonds_angstrom": {"Si38": 2.403, "Si39": 2.411, "Si21": 2.437}, "bond_angles_degrees": [97.2, 98.9, 99.9], "iao_charge": -0.2, "iao_charge_in_the_clean_stack": 0.0}, {"atom": "Si15", "bonds_angstrom": {"Si8": 2.353, "Si23": 2.376, "Si7": 2.384}, "bond_angles_degrees": [94.9, 100.0, 108.1], "iao_charge": -0.11, "iao_charge_in_the_clean_stack": -0.1}, {"atom": "Si32", "bonds_angstrom": {"Si40": 2.382, "Si35": 2.392, "Si19": 2.41}, "bond_angles_degrees": [97.8, 99.2, 100.9], "iao_charge": -0.2, "iao_charge_in_the_clean_stack": 0.0}, {"atom": "O152", "bonds_angstrom": {"Al145": 1.75, "Al162": 1.826, "Al172": 1.851}, "bond_angles_degrees": [94.0, 110.7, 142.4], "iao_charge": -0.91, "iao_charge_in_the_clean_stack": -0.87}, {"atom": "Al253", "bonds_angstrom": {"O247": 1.762, "O165": 1.819, "O147": 1.828, "O116": 1.861}, "bond_angles_degrees": [90.4, 100.0, 114.6, 116.5, 117.3, 119.3], "iao_charge": 1.38, "iao_charge_in_the_clean_stack": 1.37}, {"atom": "O227", "bonds_angstrom": {"Al181": 1.769, "Al226": 1.777, "Al162": 1.937}, "bond_angles_degrees": [106.2, 114.8, 135.0], "iao_charge": -0.9, "iao_charge_in_the_clean_stack": -0.88}], "distances_across_the_defect_angstrom": {"Si29–Si32": 3.15, "Si14–Si29": 3.39, "Si29–Si15": 3.44, "Si15–Si32": 3.5, "Si14–Si32": 3.52, "Si14–Si15": 3.67}, "new_bonds_angstrom": {"O116–Al253": 1.86}, "broken_bonds_angstrom": {"O152–Al253": 3.0, "O227–Al253": 3.29}, "largest_move_of_a_host_atom_angstrom": {"within 5 Å": 0.46, "beyond": 1.05}, "hirshfeld_spins": {"Si15": 0.44, "Si14": 0.09}, "hyperfine_couplings_MHz": [{"atom": "Si15", "isotope": "Si-29", "isotropic": -490.8, "principal_values": [-597.0, -438.2, -437.1]}, {"atom": "Si14", "isotope": "Si-29", "isotropic": -132.5, "principal_values": [-150.7, -123.9, -122.8]}, {"atom": "Si7", "isotope": "Si-29", "isotropic": -47.8, "principal_values": [-55.4, -45.0, -43.1]}, {"atom": "Si12", "isotope": "Si-29", "isotropic": -14.5, "principal_values": [-25.5, -9.0, -8.9]}], "localised_orbitals": [{"eV": 1.03, "spin": "up", "filling": 1.0, "share_on_the_near_atoms": 0.72, "largest_shares": {"Si14": 0.29, "Si15": 0.13, "Si3": 0.06, "Si9": 0.05}}, {"eV": 1.06, "spin": "down", "filling": 1.0, "share_on_the_near_atoms": 0.7, "largest_shares": {"Si14": 0.25, "Si32": 0.1, "Si29": 0.07, "Si3": 0.06}}, {"eV": 1.25, "spin": "up", "filling": 1.0, "share_on_the_near_atoms": 0.65, "largest_shares": {"Si29": 0.18, "Si32": 0.17, "Si21": 0.06, "Si19": 0.06}}, {"eV": 1.27, "spin": "down", "filling": 1.0, "share_on_the_near_atoms": 0.65, "largest_shares": {"Si29": 0.19, "Si32": 0.16, "Si21": 0.06, "Si19": 0.06}}], "included_correction_for_periodic_images_eV": 0.46, "near_atoms_angstrom": {"Si29": [-1.08, -1.08, 1.16], "Si32": [1.12, 1.17, 1.23], "Si14": [1.27, -1.29, -1.27], "Si15": [-1.3, 1.34, -1.28], "Si21": [-2.59, -2.65, 0.06], "Si23": [-2.59, 2.65, 0.22], "Si17": [2.66, -2.63, 0.1], "Si19": [2.66, 2.65, 0.1], "Si38": [-0.05, -2.59, 2.72], "Si39": [-2.62, -0.06, 2.71], "Si35": [2.65, 0.11, 2.74], "Si40": [0.12, 2.67, 2.79], "Si3": [2.89, -0.29, -2.61], "Si6": [0.24, -2.98, -2.6], "Si7": [-3.04, 0.36, -2.58], "Si8": [-0.44, 3.18, -2.47], "O121": [2.09, 0.17, -3.93], "O116": [4.31, -1.21, -3.46], "Al253": [4.39, -1.36, -5.31], "O247": [3.16, -0.57, -6.29], "O147": [4.28, -3.18, -5.18], "O165": [-5.0, -0.67, -6.06], "Al181": [2.93, -0.25, -8.11], "Al172": [-3.54, -3.04, -7.35], "Al145": [5.35, -4.26, -6.14], "Al226": [-4.99, -0.32, -7.87], "O152": [-5.39, -3.13, -7.46], "O227": [4.44, -1.03, -8.59], "Al162": [4.94, -2.81, -9.17]}}, "change of HSE06's formation energy in a cell of twice the area, eV": 0.05}, {"charge": "−4", "formation_energy_eV": {"HSE06": 9.2, "HISS": 10.76}, "in_HSE06": {"net_spin_moment_mu_B": 0, "atoms": [{"atom": "Si14", "bonds_angstrom": {"Si3": 2.321, "Si17": 2.356, "Si6": 2.388}, "bond_angles_degrees": [99.2, 100.2, 105.5], "iao_charge": -0.34, "iao_charge_in_the_clean_stack": -0.18}, {"atom": "Si29", "bonds_angstrom": {"Si38": 2.448, "Si39": 2.45, "Si21": 2.489}, "bond_angles_degrees": [94.2, 94.5, 96.2], "iao_charge": -0.12, "iao_charge_in_the_clean_stack": 0.0}, {"atom": "Si15", "bonds_angstrom": {"Si7": 2.363, "Si23": 2.373, "Si8": 2.379}, "bond_angles_degrees": [89.4, 95.8, 100.6], "iao_charge": -0.28, "iao_charge_in_the_clean_stack": -0.1}, {"atom": "Si32", "bonds_angstrom": {"Si40": 2.394, "Si35": 2.398, "Si19": 2.43}, "bond_angles_degrees": [98.0, 98.6, 98.7], "iao_charge": -0.15, "iao_charge_in_the_clean_stack": 0.0}, {"atom": "O152", "bonds_angstrom": {"Al145": 1.742, "Al162": 1.82, "Al172": 1.842}, "bond_angles_degrees": [93.4, 113.1, 140.6], "iao_charge": -0.91, "iao_charge_in_the_clean_stack": -0.87}, {"atom": "Al253", "bonds_angstrom": {"O247": 1.77, "O147": 1.811, "O165": 1.824, "O116": 1.853}, "bond_angles_degrees": [90.4, 99.8, 115.1, 115.5, 115.6, 121.6], "iao_charge": 1.37, "iao_charge_in_the_clean_stack": 1.37}, {"atom": "O227", "bonds_angstrom": {"Al181": 1.759, "Al226": 1.778, "Al162": 1.946}, "bond_angles_degrees": [106.5, 115.0, 134.1], "iao_charge": -0.9, "iao_charge_in_the_clean_stack": -0.88}], "distances_across_the_defect_angstrom": {"Si29–Si32": 2.95, "Si29–Si15": 3.15, "Si14–Si29": 3.22, "Si15–Si32": 3.36, "Si14–Si32": 3.44, "Si14–Si15": 3.58}, "new_bonds_angstrom": {"O116–Al253": 1.85, "Al151–O203": 1.93}, "broken_bonds_angstrom": {"O152–Al253": 3.05, "O227–Al253": 3.33}, "largest_move_of_a_host_atom_angstrom": {"within 5 Å": 0.63, "beyond": 1.11}, "hirshfeld_spins": {"Si15": 0.09, "Si29": 0.06, "Si32": 0.03, "Si14": 0.03}, "localised_orbitals": [{"eV": 1.38, "spin": "up", "filling": 1.0, "share_on_the_near_atoms": 0.69, "largest_shares": {"Si15": 0.18, "Si14": 0.12, "Si29": 0.06, "Si32": 0.06}}, {"eV": 1.46, "spin": "up", "filling": 1.0, "share_on_the_near_atoms": 0.67, "largest_shares": {"Si29": 0.14, "Si32": 0.11, "Si15": 0.09, "Si21": 0.06}}, {"eV": 1.47, "spin": "down", "filling": 1.0, "share_on_the_near_atoms": 0.68, "largest_shares": {"Si15": 0.13, "Si32": 0.11, "Si29": 0.09, "Si14": 0.08}}, {"eV": 1.71, "spin": "down", "filling": 0.98, "share_on_the_near_atoms": 0.4, "largest_shares": {"Si15": 0.11, "Si29": 0.07, "Si32": 0.03, "Si38": 0.03}}], "included_correction_for_periodic_images_eV": 1.04, "near_atoms_angstrom": {"Si29": [-0.97, -1.0, 1.08], "Si32": [1.1, 1.09, 1.24], "Si15": [-1.26, 1.21, -1.15], "Si14": [1.28, -1.32, -1.21], "Si21": [-2.54, -2.64, 0.06], "Si19": [2.62, 2.62, 0.11], "Si39": [-2.58, -0.05, 2.66], "Si38": [-0.04, -2.59, 2.69], "Si23": [-2.64, 2.65, 0.14], "Si17": [2.69, -2.66, 0.11], "Si40": [0.1, 2.64, 2.76], "Si35": [2.66, 0.08, 2.75], "Si3": [2.88, -0.31, -2.55], "Si7": [-3.0, 0.39, -2.53], "Si6": [0.26, -2.99, -2.58], "Si8": [-0.53, 3.08, -2.42], "O121": [2.14, 0.2, -3.9], "O116": [4.32, -1.2, -3.42], "Al253": [4.38, -1.29, -5.27], "O247": [3.16, -0.51, -6.28], "O147": [4.3, -3.1, -5.19], "O165": [-4.99, -0.62, -6.03], "Al181": [2.93, -0.26, -8.11], "Al172": [-3.49, -2.95, -7.36], "Al145": [5.42, -4.13, -6.13], "Al226": [-4.99, -0.3, -7.85], "O152": [-5.32, -3.03, -7.48], "O227": [4.45, -1.02, -8.58], "Al162": [4.94, -2.8, -9.17]}}, "change of HSE06's formation energy in a cell of twice the area, eV": -0.08}], "charges_tried_and_not_held": {"TASK": {"−4": "an electron lay in the stack's own empty states, wholly or in part"}, "r²SCAN": {"−4": "an electron lay in the stack's own empty states, wholly or in part"}}, "agreement_of_the_functionals": {"formation_energies_of_one_sign": "7 of 7"}, "run_times": ["r²SCAN relaxation in our DFT code, 77 runs (254 to 255 atoms): 63 to 1,933 s each on 16 vCPUs (AMD EPYC, AMD EPYC 9755, Intel Xeon, Intel Xeon 6975P-C, Intel Xeon Platinum 8488C).", "search of the defect's forms with the learned potential PET-MAD, 2 runs (254 atoms): 589 to 641 s each on 16 vCPUs (AMD EPYC).", "r²SCAN single point with a search for lower states in our DFT code, 12 runs (254 to 255 atoms): 123 to 1,732 s each on 16 vCPUs (AMD EPYC, AMD EPYC 9755, Intel Xeon).", "r²SCAN rough single points on the proposed forms in our DFT code, 4 runs (254 atoms): 112 to 178 s each on 16 vCPUs (AMD EPYC, Intel Xeon).", "relaxations with a learned potential, and not DFT, 12 runs (254 atoms): 5 to 13 s each on one shared H100.", "HSE06 relaxation in our DFT code, 8 runs (254 to 255 atoms): 289 to 1,700 s each on 16 vCPUs (AMD EPYC, Intel Xeon, Intel Xeon 6975P-C).", "HSE06 single point with a search for lower states in our DFT code (255 atoms): 433 s on 32 vCPUs (AMD EPYC).", "HSE06 relaxation in our DFT code, 14 runs (254 to 509 atoms): 21 to 228 s each on one H100.", "HSE06 single point with a search for lower states in our DFT code, 18 runs (254 atoms): 32 to 87 s each on one H100.", "r²SCAN single point with a search for lower states in our DFT code (254 atoms): 27 s on one H100.", "HISS single point with a search for lower states in our DFT code, 7 runs (254 atoms): 47 to 102 s each on one H100.", "HISS single point with a search for lower states in our DFT code (255 atoms): 512 s on 32 vCPUs (AMD EPYC).", "TASK single point with a search for lower states in our DFT code, 7 runs (254 atoms): 13 to 34 s each on one H100.", "TASK single point with a search for lower states in our DFT code (255 atoms): 87 s on 16 vCPUs (AMD EPYC).", "r²SCAN relaxation in our DFT code (255 atoms): 11 s on one H100.", "HSE06 relaxation in our DFT code (510 atoms): 31 s on one H200."]}